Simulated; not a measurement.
{"material": "amorphous SiO₂/largely crystalline HfO₂ with an oxide layer of 75% Al and 25% Po", "family": "dipole layers between amorphous silica and largely crystalline hafnia", "design": {"dopant": "Po", "codopant": "Al", "share": 75}, "added_cations_1e14_per_cm2": {"Al": 5.44, "Po": 1.81}, "method": "Learned potentials made this structure. NEP89 quenched the two films, and PET-MAD relaxed them, and then, with every mass set to 25 u, melted the middle of the stack at 5000 K, held it at 3200 K for 4.5 ps, cooled it to 1400 K in 9 ps and then to 100 K, and relaxed it. r²SCAN at 500 eV (PAW, Γ point, dipole correction) then relaxed it for up to 12 steps, towards 0.12 eV/Å. Atoms tagged 0 stayed where the potentials put them, and those tagged 2 moved as one body. The undoped stacks' and crystalline oxides' values were calculated beforehand in the DFT code, with the same PAW files. A threshold shift is the vacuum step of a blank, which is the same stack with a layer of HfO₂, less this stack's.", "check_against_measurements": "This method missed its check: for six elements, differences between mean shifts were 0.32 V off, where 0.25 was allowed and predicting no change gives 0.44. That supports a large change's direction, and not its size. The other quantities are unchecked. Measured with Al alone, in other stacks: +40 mV for each 10¹⁴/cm² (Suarez-Segovia et al., IEEE Electron Device Letters), and +0.12 V for 0.56 nm of its oxide (Zheng et al., IEEE Transactions on Electron Devices, 2022). No measured shift was compared for Po.", "limits": "There is no silicon channel, gate metal or fixed charge, and the layer was put at the interface by hand. The potentials have no explicit long-range electrostatics. PET-MAD's energies favour large dipoles more than r²SCAN's do, so it probably exaggerates differences between layers. The slab's free faces can set its gap. The melt's height is fixed by an assumed volume for each oxide, which the added thickness mostly repeats.", "note": "This is one small glass. Its step scatters from glass to glass by 0.6 to 1.2 V, depending on the layer, so only the mean of many is a prediction. A state's shares are as the DFT code divides it among the atoms, and another division would give other shares.", "zero_of_the_shifts": "The blank only adds HfO₂ to HfO₂, which should shift nothing, yet its vacuum step lies 0.26 ± 0.05 V from that of the stack with no layer, for an unknown cause. So the zero of these shifts is unsure by about that much, and those from the blank were mostly more negative than the measured ones.", "threshold_shift_of_all_cells_V": {"mean": -0.368, "standard_error": 0.079, "cells": 126, "mean_from_the_stack_with_no_layer": -0.106}, "r2SCAN": {"vacuum_step_hafnia_less_silica_eV": -1.143, "slab_gap_eV": 2.547, "highest_filled_state_shares": {"Si": 0.06, "O": 0.94, "Hf": 0.0, "Al": 0.0, "Po": 0.0}, "lowest_empty_state_shares": {"Si": 0.03, "O": 0.48, "Hf": 0.04, "Al": 0.0, "Po": 0.44}, "threshold_shift_V": -0.017, "largest_force_left_eV_per_angstrom": 0.115, "dopants": {"Al": {"effective_coordination_number": 4.03, "oxygen_bond_angstrom": 1.785, "share_of_its_oxygens_on_Si": 0.55, "share_of_its_oxygens_on_Hf": 0.4}, "Po": {"effective_coordination_number": 3.01, "oxygen_bond_angstrom": 2.016, "share_of_its_oxygens_on_Si": 0.33, "share_of_its_oxygens_on_Hf": 0.5}}, "Si_O_Si_bridges": 41, "oxygens_on_one_Si": 14, "O_O_bonds": 0}, "structure_from_the_learned_potentials": {"cell_angstrom": [10.5, 10.5, 29.0], "elements": "Si Si O O Si O Si O Si Si O O O O O O Si O O Si O O Si O O O O O Si O O O O Si O O Si Si O O Si O Si Si O O Si Si O O O O O O Si O O O O O O O Si O O Si O Si Si O O Si O O O O O O Hf O Hf O O O Hf O O O O O O O Hf O O Hf O O O Hf O Hf Hf Hf Hf O Hf O Hf Hf O Hf O O O O O Hf O O Hf Hf O O Hf Hf O O O O O O O O O Hf Hf O O O Hf O Hf Hf O O O O O Al O O Al O Al Al O O Al Al O O Po O Po", "tags": "010100001110000111011110010011111110011000011100010101100011100111101110222111122111211111221222111121221221211221212112212121111211122211211112111111111111111111111", "positions_angstrom": [[4.026, 0.804, 6.218], [8.47, 3.856, 13.215], [7.85, 9.579, 5.371], [7.979, 6.227, 10.214], [6.425, 9.243, 6.129], [7.815, 1.216, 8.585], [9.622, 6.257, 6.047], [5.628, 2.714, 8.865], [4.702, 7.635, 11.033], [2.8, 2.436, 10.618], [9.526, 6.519, 12.645], [0.784, 2.546, 5.527], [5.471, 4.987, 5.578], [0.204, 5.222, 5.346], [9.85, 6.064, 7.665], [5.808, 7.624, 9.821], [6.976, 2.162, 9.573], [2.199, 9.951, 9.691], [6.724, 6.075, 7.639], [6.612, 6.306, 9.272], [10.39, 4.28, 9.718], [3.643, 3.758, 10.322], [9.554, 3.089, 10.451], [9.876, 7.841, 5.7], [8.093, 5.905, 5.537], [3.365, 6.973, 10.451], [2.8, 4.302, 5.466], [1.184, 4.244, 7.539], [8.071, 6.379, 11.851], [6.441, 1.324, 10.791], [1.329, 6.357, 9.303], [2.106, 2.049, 9.23], [7.956, 2.292, 13.265], [4.733, 4.016, 9.145], [5.675, 5.118, 9.798], [3.598, 0.368, 7.751], [8.024, 10.09, 8.495], [1.839, 6.691, 10.786], [5.11, 6.868, 12.373], [4.524, 2.376, 6.061], [1.084, 0.961, 5.83], [5.212, 10.276, 5.745], [9.383, 9.387, 5.941], [0.649, 9.0, 12.444], [9.973, 1.613, 10.595], [3.615, 1.141, 11.13], [1.238, 4.073, 5.927], [2.177, 0.593, 8.54], [4.113, 4.438, 7.718], [1.412, 3.554, 14.133], [6.049, 7.687, 5.73], [1.67, 5.603, 11.951], [2.629, 0.649, 5.349], [8.137, 9.51, 10.024], [8.117, 9.345, 11.617], [6.734, 9.429, 7.731], [9.28, 9.691, 7.546], [1.032, 0.646, 7.417], [7.983, 3.358, 10.058], [1.749, 2.705, 11.835], [0.979, 7.981, 11.26], [10.432, 10.447, 5.248], [4.257, 4.004, 6.161], [0.687, 8.386, 13.953], [7.489, 5.002, 12.558], [3.0, 10.15, 11.1], [1.808, 10.15, 12.271], [0.467, 5.274, 8.559], [4.402, 1.805, 14.442], [7.544, 7.912, 12.076], [4.254, 9.184, 11.346], [6.55, 6.152, 6.044], [5.538, 9.941, 22.94], [8.004, 8.522, 21.597], [2.988, 10.065, 23.053], [4.204, 2.969, 15.529], [9.282, 4.206, 18.616], [0.343, 1.312, 21.127], [2.692, 1.498, 18.788], [0.011, 10.093, 23.096], [9.84, 1.518, 22.743], [10.497, 1.082, 13.874], [0.265, 8.343, 20.946], [2.668, 4.756, 17.605], [9.607, 4.856, 22.61], [5.538, 4.875, 18.072], [8.338, 10.222, 15.16], [7.424, 10.426, 12.67], [5.129, 0.4, 14.89], [0.308, 4.994, 20.919], [3.099, 6.722, 22.981], [8.028, 4.67, 21.426], [6.02, 1.715, 18.845], [0.603, 3.181, 22.89], [8.473, 6.548, 23.071], [6.759, 10.126, 21.37], [10.227, 6.744, 18.378], [9.091, 7.522, 15.729], [5.354, 5.296, 20.824], [5.634, 6.434, 16.735], [5.568, 1.466, 21.134], [5.202, 8.982, 18.732], [4.243, 8.404, 22.491], [1.933, 3.177, 21.364], [6.38, 9.622, 15.683], [2.756, 8.432, 21.077], [1.644, 10.128, 21.447], [9.555, 1.697, 16.778], [4.295, 1.218, 22.744], [8.959, 3.51, 16.688], [4.479, 8.993, 16.647], [9.665, 8.197, 22.648], [0.413, 6.608, 22.952], [5.389, 8.466, 20.741], [2.833, 4.97, 21.136], [6.711, 10.276, 19.429], [5.82, 1.908, 23.752], [3.921, 5.198, 19.132], [4.48, 7.062, 18.421], [8.69, 3.128, 23.452], [6.969, 6.496, 21.553], [7.349, 4.533, 19.094], [8.078, 1.038, 22.022], [9.508, 9.286, 17.85], [4.362, 5.105, 22.645], [8.461, 7.345, 17.762], [6.189, 7.744, 14.936], [2.121, 1.832, 16.953], [7.577, 6.609, 19.536], [3.519, 3.182, 22.814], [1.668, 10.187, 19.301], [6.673, 8.285, 17.435], [1.549, 3.148, 19.391], [5.591, 6.934, 22.928], [2.773, 1.314, 21.222], [1.726, 6.632, 21.383], [0.713, 4.919, 18.628], [4.327, 0.293, 18.633], [6.051, 4.461, 23.432], [4.222, 2.853, 19.064], [2.356, 3.539, 16.031], [1.962, 6.548, 19.324], [0.844, 8.461, 18.584], [6.88, 2.975, 22.512], [9.77, 3.802, 12.142], [1.702, 8.316, 16.852], [5.215, 2.294, 13.164], [2.909, 1.239, 14.119], [3.422, 8.207, 14.123], [1.017, 4.164, 12.522], [8.944, 4.302, 14.686], [6.962, 0.425, 17.148], [6.537, 1.503, 12.451], [6.994, 2.918, 20.155], [8.917, 0.524, 13.679], [4.793, 7.073, 14.055], [9.624, 9.599, 12.279], [7.617, 5.685, 16.985], [8.745, 0.185, 16.902], [1.453, 1.768, 13.403], [0.379, 4.378, 16.655], [7.193, 2.997, 17.633], [10.312, 6.558, 14.582], [4.465, 5.865, 15.295], [2.824, 9.465, 15.528]]}, "structure_after_r2SCAN": {"cell_angstrom": [10.5, 10.5, 29.0], "elements": "Si Si O O Si O Si O Si Si O O O O O O Si O O Si O O Si O O O O O Si O O O O Si O O Si Si O O Si O Si Si O O Si Si O O O O O O Si O O O O O O O Si O O Si O Si Si O O Si O O O O O O Hf O Hf O O O Hf O O O O O O O Hf O O Hf O O O Hf O Hf Hf Hf Hf O Hf O Hf Hf O Hf O O O O O Hf O O Hf Hf O O Hf Hf O O O O O O O O O Hf Hf O O O Hf O Hf Hf O O O O O Al O O Al O Al Al O O Al Al O O Po O Po", "tags": "010100001110000111011110010011111110011000011100010101100011100111101110222111122111211111221222111121221221211221212112212121111211122211211112111111111111111111111", "positions_angstrom": [[4.026, 0.804, 6.218], [8.463, 4.029, 13.175], [7.85, 9.579, 5.371], [8.01, 6.308, 10.188], [6.425, 9.243, 6.129], [7.815, 1.216, 8.585], [9.622, 6.257, 6.047], [5.628, 2.714, 8.865], [4.741, 7.761, 10.958], [2.789, 2.518, 10.583], [9.579, 6.622, 12.571], [0.784, 2.546, 5.527], [5.471, 4.987, 5.578], [0.204, 5.222, 5.346], [9.85, 6.064, 7.665], [5.844, 7.665, 9.763], [6.975, 2.159, 9.599], [2.254, 9.977, 9.703], [6.724, 6.075, 7.639], [6.634, 6.326, 9.26], [10.423, 4.284, 9.739], [3.599, 3.843, 10.245], [9.524, 3.142, 10.491], [9.876, 7.841, 5.7], [8.093, 5.905, 5.537], [3.362, 7.202, 10.364], [2.8, 4.302, 5.466], [1.184, 4.244, 7.539], [8.109, 6.517, 11.816], [6.474, 1.354, 10.855], [1.357, 6.373, 9.247], [2.059, 2.046, 9.24], [7.986, 2.465, 13.244], [4.761, 4.039, 9.135], [5.698, 5.143, 9.802], [3.598, 0.368, 7.751], [8.024, 10.09, 8.495], [1.852, 6.845, 10.692], [5.098, 6.996, 12.311], [4.524, 2.376, 6.061], [1.084, 0.961, 5.83], [5.212, 10.276, 5.745], [9.383, 9.387, 5.941], [0.725, 9.109, 12.351], [9.88, 1.667, 10.775], [3.646, 1.258, 11.106], [1.238, 4.073, 5.927], [2.177, 0.593, 8.54], [4.113, 4.438, 7.718], [1.53, 3.881, 14.05], [6.049, 7.687, 5.73], [1.728, 5.793, 11.894], [2.629, 0.649, 5.349], [8.197, 9.541, 10.018], [8.19, 9.478, 11.618], [6.734, 9.429, 7.731], [9.28, 9.691, 7.546], [1.032, 0.646, 7.417], [7.98, 3.393, 10.021], [1.76, 2.855, 11.806], [0.928, 8.101, 11.13], [10.432, 10.447, 5.248], [4.257, 4.004, 6.161], [0.809, 8.476, 13.846], [7.485, 5.174, 12.541], [3.098, 10.244, 11.075], [1.951, 10.18, 12.26], [0.467, 5.274, 8.559], [4.572, 2.339, 14.101], [7.595, 8.045, 12.071], [4.404, 9.336, 11.276], [6.55, 6.152, 6.044], [5.655, 10.556, 22.771], [8.12, 9.137, 21.428], [3.105, 10.68, 22.884], [4.384, 3.377, 15.303], [9.439, 4.698, 18.494], [0.463, 1.934, 20.964], [2.78, 2.076, 18.634], [0.128, 10.708, 22.927], [9.956, 2.133, 22.574], [10.671, 1.291, 13.838], [0.378, 8.939, 20.767], [2.796, 5.342, 17.485], [9.723, 5.471, 22.442], [5.651, 5.414, 17.996], [8.502, 10.561, 15.056], [7.544, 10.57, 12.658], [5.649, 1.032, 14.183], [0.432, 5.607, 20.752], [3.216, 7.337, 22.812], [8.144, 5.285, 21.258], [6.075, 2.341, 18.75], [0.72, 3.796, 22.721], [8.589, 7.163, 22.902], [6.876, 10.741, 21.201], [10.325, 7.29, 18.274], [9.237, 7.827, 15.554], [5.455, 5.937, 20.664], [5.788, 6.872, 16.578], [5.684, 2.081, 20.966], [5.409, 9.64, 18.469], [4.359, 9.02, 22.323], [2.049, 3.792, 21.195], [6.486, 10.087, 15.335], [2.872, 9.046, 20.908], [1.761, 10.743, 21.278], [9.638, 2.098, 16.721], [4.411, 1.833, 22.575], [9.098, 3.912, 16.618], [4.562, 9.942, 16.308], [9.782, 8.812, 22.479], [0.529, 7.223, 22.783], [5.498, 9.119, 20.519], [2.95, 5.585, 20.968], [6.886, 10.92, 19.243], [5.937, 2.524, 23.583], [4.031, 5.879, 18.996], [4.626, 7.694, 18.131], [8.807, 3.743, 23.283], [7.085, 7.112, 21.385], [7.508, 5.122, 18.956], [8.195, 1.653, 21.853], [9.586, 9.772, 17.7], [4.479, 5.72, 22.477], [8.594, 7.863, 17.549], [6.155, 8.119, 14.801], [2.293, 2.47, 16.778], [7.684, 7.194, 19.359], [3.636, 3.797, 22.646], [1.747, 10.783, 19.137], [6.79, 8.771, 17.157], [1.651, 3.729, 19.228], [5.708, 7.549, 22.759], [2.889, 1.928, 21.054], [1.843, 7.247, 21.214], [0.832, 5.489, 18.467], [4.431, 0.882, 18.536], [6.168, 5.076, 23.263], [4.296, 3.436, 18.939], [2.623, 4.157, 15.877], [2.098, 7.162, 19.163], [0.931, 9.021, 18.487], [6.997, 3.59, 22.344], [9.768, 3.954, 12.114], [1.884, 8.825, 16.804], [5.234, 2.929, 12.774], [3.138, 1.542, 13.986], [3.483, 8.531, 14.058], [1.024, 4.358, 12.393], [8.987, 4.538, 14.612], [6.948, 0.835, 16.871], [6.464, 1.646, 12.541], [7.087, 3.545, 20.025], [9.074, 0.787, 13.51], [4.784, 7.353, 13.963], [9.719, 9.75, 12.249], [7.746, 6.132, 16.871], [8.764, 0.619, 16.761], [1.588, 2.105, 13.474], [0.511, 4.934, 16.471], [7.311, 3.5, 17.518], [10.394, 6.722, 14.48], [4.471, 6.188, 15.26], [2.782, 9.864, 15.307]]}, "run_times": ["melt and quench of 2 cells with the learned potential PET-MAD, 64 runs (165 atoms): 3,810 to 7,407 s each on 4 vCPUs (AMD EPYC).", "r²SCAN relaxation, 127 runs (165 atoms): 298 to 1,766 s each on 16 vCPUs (AMD EPYC, Intel Xeon).", "HSE06 single point, 4 runs (165 atoms): 636 to 881 s each on 16 vCPUs (AMD EPYC, Intel Xeon)."]}